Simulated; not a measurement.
{"film": "amorphous In–Zn oxide (In:Zn = 1:5)", "defect": "an oxygen vacancy", "method": "Plane-wave PAW DFT in VASP 6.6.1, with the potentials In_d, Ga_d_GW, Zn, O and H, at 450 eV, in a periodic amorphous cell of about 72 metal atoms, made self-consistent at the one k-point (¼, ¼, ¼). Each run begins with a rough one in PBEsol, which in a charged cell gives a BRMIX warning, as it starts from neutral atoms. Every run is a single point at a structure that r²SCAN relaxed in our DFT code, in a cell that a learned potential had quenched. A defect's structure is a minimum from a search about one site. It needn't be the lowest there, nor its charge the stable one. The cell has one defect for about 100 O, and a uniform background cancels any charge. Its O are matched to the perfect film's by the least movement, which also names any vacant site, and a distance from the defect is from the nearest of that site and its H. The O K edge is the absorption of X-rays by one O's 1s electron, in the dipole approximation, as the mean of three polarisations. The cell is made self-consistent, without spin, with a whole 1s electron or half of one taken from that O and from the cell, in the meta-GGA r²SCAN or LAK. With that density held, the empty levels are found at four special k-points. A line's energy is its level, plus the cost in total energy of the whole hole in the same functional, plus one constant for each method, which puts crystalline ZnO's highest peak at 537.6 eV, the median of seven published spectra, which span 1.1 eV. Lines are Gaussians, 1 eV wide at half height, and there are no vibrations or excitations of a second electron. Everything is for 528 to 548 eV. The edge is where the cross-section first reaches 0.25 Mb, the mean energy is weighted by it, and a peak is a maximum that stands out by 3% of the highest. An initial-state shift is the depth of r²SCAN's 1s level with no hole, less the mean in the perfect cell. For that, the levels of the half of the atoms that lie furthest from the defect are aligned with the perfect cell's. The O is the hydroxyl's, or at a vacancy the one within 4 Å whose level the vacancy changes most, up or down. It's compared with the O at the same site of the perfect film. A film's spectrum would be the mean over all its O. The initial-state shifts aren't corrected for the charged defect's periodic images or background. In, Ga and Zn count as bonded to O within 2.65, 2.35 and 2.5 Å, and to H within 2.45, 2.2 and 2.25, and H to O within 1.3.", "film's_making": "The film is modelled by 6 cubic, periodic and stoichiometric cells of 150 atoms, with no surface and no hydrogen of their own. A learned potential cooled each from a melt, at 30 K/ps from 1,900 to 700 K, at no pressure. Most compositions were cooled more slowly, but those like this one then tend to crystallise. 2 more of this film's cells were dropped for beginning to crystallise. r²SCAN relaxed the cells to zero pressure, though a cube keeps a shear stress of about 1 GPa, and aged them: it put a vacancy (neutral, and +2) or a proton at each O, or a hydride beside each metal atom, relaxed, undid that and relaxed again, and kept any form that was over 0.04 eV lower with no O–O or metal–metal bond. A wider search can still find lower ones. A sputtered or ALD film isn't made so, and its structure may differ.", "known_errors": "At three sites in r²SCAN with a whole hole, a 3×3×3 mesh in place of the four k-points changed the cross-section by 1% on average, and moved the edge and peaks by at most 0.1 eV, though a faint peak can come or go. No larger cell was tried, and no second code has repeated a spectrum.", "lab_check": "Six measured peaks of crystalline β-Ga₂O₃, In₂O₃ and Mg(OH)₂ were compared with our nearest ones. On the scale that we had fixed beforehand, from the highest peaks of ZnO and MgO, r²SCAN's with a whole hole were 1.0 eV off on average, or 30% of the peaks' spacing, which misses our bar of 15%. That matched different peaks of MgO, so after seeing the spectra we set the scale here on ZnO alone. On it the miss is 0.5 eV (15%) with a whole hole in either functional, which is no fresh test. Half a hole does as well on the oxides, but gives no separate first peak in the hydroxide. The heights weren't checked, and we found no measured spectrum of a film like these or of a defect.", "series": "O K edges: oxygen vacancies in amorphous In–Zn oxide (In:Zn = 1:5)", "cell": {"name": "cell 1, site 129", "atoms_with_no_defect": "In12 Zn60 O78", "side_Å": 12.31, "film's_density_g/cm³": 5.92}, "charge": "+2", "metals_about_the_vacant_site_in_the_perfect_film": "Zn4", "atoms_within_4_Å_of_the_defect_or_described_below,_by_their_numbers_in_this_cell,_xyz_in_Å": "the vacant site: 0.00 0.00 0.00; Zn 56: 1.89 -0.29 -0.74; O 146: 1.93 1.58 -0.08; Zn 20: -1.93 0.90 -1.34; O 93: 1.50 -2.07 -0.07; Zn 67: -0.32 -2.58 -0.29; Zn 46: 1.57 1.14 1.81; O 117: -1.84 1.29 1.69; O 73: 1.46 -0.31 -2.66; O 81: 1.98 -0.57 2.54; O 79: -0.95 1.86 -2.62; O 103: -2.11 -2.65 0.30; O 124: -2.78 -0.75 -1.90; O 91: -0.25 -2.53 2.47; Zn 51: 1.85 -2.59 1.81; Zn 30: -2.37 2.81 0.63; Zn 43: 2.25 2.31 -1.95; Zn 17: 0.21 0.70 -3.76; Zn 39: -1.01 1.91 3.26; Zn 21: 0.47 -1.23 3.70; O 75: -3.49 1.70 -0.65; O 125: -0.16 -3.32 -2.16; Zn 19: -2.21 -2.33 2.36", "about_this_form": ["The film doesn't go back once this defect is undone, so its changes include a lasting rearrangement."], "O": "atom 124", "is": "the most changed O within 4 Å", "neighbours_(and_how_many_O_each_metal_has)": "Zn at 1.89 Å (3 O), Zn at 1.94 Å (3 O), Zn at 1.99 Å (4 O), In at 2.23 Å (6 O)", "from_the_defect_Å": 3.45, "in_the_perfect_film": "Zn at 1.91 Å (4 O), Zn at 1.97 Å (4 O), Zn at 2.02 Å (4 O), In at 2.25 Å (6 O)", "moved_from_there_Å": 0.08, "initial-state_shift_in_r²SCAN_eV": 0.63, "of_which_the_change_from_the_perfect_film_eV": 0.62, "absorption_in_the_perfect_film": {"cross-section_in_Mb_at_every_0.5_eV_from_528_eV": {"r²SCAN, whole hole": "0.00 0.00 0.00 0.00 0.00 0.01 0.04 0.11 0.22 0.41 0.64 0.88 1.07 1.07 0.94 0.90 0.88 0.86 0.84 0.80 0.69 0.57 0.52 0.56 0.59 0.53 0.44 0.42 0.43 0.40 0.37 0.36 0.37 0.36 0.34 0.36 0.36 0.37 0.40 0.40 0.37", "r²SCAN, half a hole": "0.00 0.00 0.00 0.00 0.01 0.04 0.09 0.15 0.25 0.38 0.58 0.84 1.04 1.03 1.01 1.02 1.02 1.00 1.05 1.01 0.85 0.73 0.75 0.79 0.74 0.61 0.56 0.58 0.53 0.49 0.46 0.45 0.44 0.41 0.42 0.41 0.42 0.45 0.46 0.43 0.40", "LAK, whole hole": "0.00 0.00 0.00 0.00 0.00 0.02 0.05 0.12 0.24 0.43 0.66 0.89 1.08 1.05 0.93 0.86 0.82 0.80 0.80 0.77 0.65 0.54 0.49 0.54 0.57 0.52 0.43 0.41 0.42 0.39 0.36 0.36 0.36 0.35 0.33 0.35 0.35 0.36 0.39 0.39 0.37"}, "peaks_in_eV_(and_Mb)": {"r²SCAN, whole hole": "534.2 (1.10), 539.9 (0.59)", "r²SCAN, half a hole": "534.2 (1.05), 537.1 (1.05), 539.5 (0.79), 546.8 (0.46)", "LAK, whole hole": "534.2 (1.10), 539.9 (0.57)"}, "edge_eV": {"r²SCAN, whole hole": 532.09, "r²SCAN, half a hole": 532.02, "LAK, whole hole": 532.04}, "mean_energy_eV": {"r²SCAN, whole hole": 538.54, "r²SCAN, half a hole": 538.76, "LAK, whole hole": 538.49}}, "absorption_with_the_defect": {"cross-section_in_Mb_at_every_0.5_eV_from_528_eV": {"r²SCAN, whole hole": "0.00 0.00 0.00 0.00 0.00 0.01 0.04 0.11 0.25 0.45 0.64 0.76 0.83 0.93 0.91 0.80 0.88 0.94 0.96 0.92 0.78 0.61 0.50 0.49 0.53 0.54 0.50 0.43 0.43 0.45 0.45 0.44 0.40 0.37 0.36 0.36 0.35 0.35 0.38 0.40 0.40", "r²SCAN, half a hole": "0.00 0.00 0.00 0.00 0.00 0.02 0.08 0.18 0.33 0.47 0.57 0.67 0.83 0.96 0.88 0.82 0.91 1.05 1.15 1.14 1.02 0.79 0.67 0.68 0.71 0.67 0.58 0.55 0.56 0.57 0.56 0.52 0.47 0.45 0.44 0.42 0.41 0.44 0.46 0.46 0.45", "LAK, whole hole": "0.00 0.00 0.00 0.00 0.00 0.02 0.07 0.16 0.29 0.46 0.62 0.72 0.80 0.92 0.88 0.80 0.89 0.92 0.90 0.86 0.73 0.57 0.47 0.45 0.50 0.53 0.49 0.43 0.43 0.44 0.44 0.42 0.38 0.35 0.35 0.35 0.34 0.34 0.37 0.39 0.39"}, "peaks_in_eV_(and_Mb)": {"r²SCAN, whole hole": "534.7 (0.95), 537.0 (0.96), 540.4 (0.55)", "r²SCAN, half a hole": "534.5 (0.96), 537.2 (1.16), 540.0 (0.71)", "LAK, whole hole": "534.6 (0.93), 536.4 (0.92), 540.5 (0.53)"}, "edge_eV": {"r²SCAN, whole hole": 532.01, "r²SCAN, half a hole": 531.75, "LAK, whole hole": 531.86}, "mean_energy_eV": {"r²SCAN, whole hole": 538.7, "r²SCAN, half a hole": 538.94, "LAK, whole hole": 538.63}}, "change_from_the_perfect_film_eV": {"edge": {"r²SCAN, whole hole": -0.08, "r²SCAN, half a hole": -0.27, "LAK, whole hole": -0.18}, "mean energy": {"r²SCAN, whole hole": 0.16, "r²SCAN, half a hole": 0.17, "LAK, whole hole": 0.14}}, "run_times": ["r²SCAN ground state, with core levels and field gradients, in VASP, 2 runs (149 to 150 atoms): 479 s each on 16 vCPUs (AMD EPYC).", "r²SCAN single point with a core hole, and its absorption at that density, in VASP, 2 runs (149 to 150 atoms): 1,856 to 2,004 s each on 16 vCPUs (AMD EPYC).", "r²SCAN single point with half a core hole, and its absorption at that density, in VASP, 2 runs (149 to 150 atoms): 911 to 1,532 s each on 16 vCPUs (AMD EPYC).", "LAK single point with a core hole, and its absorption at that density, in VASP, 2 runs (149 to 150 atoms): 1,669 to 2,014 s each on 16 vCPUs (AMD EPYC).", "LAK ground state, with core levels and field gradients, in VASP, 2 runs (149 to 150 atoms): 378 to 704 s each on 16 vCPUs (AMD EPYC, Intel Xeon)."]}